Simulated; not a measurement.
{"fragment": "H2", "formula": "H2", "covered_by": "H*, 8 in the cell, or 7.9 a nm²", "face": "Rh(111)", "about": "Part of a network of reactions for the thermal atomic layer deposition of Rh on itself. The slab was cut from the crystal at rev-vdW-DF2's lattice (a = 3.811 Å), and is 6.6 Å thick, with its lowest 50% of atoms held. In rev-vdW-DF2's tests of this slab with Cl, CO and an adatom, a finer k-mesh than the energies' moved an energy of adsorption by up to 0.01 eV (0.6%), a wider cell (where the site was the same) by 0.04 eV (2.1%), and more held layers by 0.06 eV (3.0%), where the percentages are of those energies' mean size. The clean slab has no moment in rev-vdW-DF2, but r²SCAN+rVV10 has a magnetic state that is 3 meV an atom lower, which isn't used.", "method": "Plane-wave PAW DFT in our DFT code. rev-vdW-DF2 made the structures and vibrations, from starts that learned potentials proposed, and r²SCAN+rVV10, optB88-vdW and RPBE are single points on those structures. optB88-vdW is close kin to rev-vdW-DF2, so their agreement shows little. RPBE has no dispersion, so it binds large fragments too weakly, to the slab and to each other. A star marks what is adsorbed. Energies are electronic, with no zero-point energy unless they say so. PET-MAD ran with D3 dispersion. The slab is Rh64, with its lowest 32 atoms held, in a cell of 1.01 nm² by 22.5 Å, with a dipole correction. Its k-mesh is 2×2 shifted for structures and 3×3 shifted for energies, which are extrapolated from a Gaussian smearing of 0.2 eV. Each energy had a search for lower electronic states. rev-vdW-DF2's also tested for a magnet, and the other methods have spin only where it found one. In a bond or a structure the slab's atoms are marked (s) and the layer's (l), and z is from the slab's highest atom under the layer alone. Atoms count as bonded within 1.22 times the sum of their covalent radii plus 0.1 Å, and hollows of different stacking aren't told apart. Wavenumbers are with the slab held still, so by the reduced mass the stretch of a bond to one of its atoms is too low, by up to about half where that atom is much the lighter. The layer is held still too, so the stretch of a heavy atom's bond to one of its light atoms can be several times too low. The layer's copies are spectators, and whatever the equation names is added to them. Every structure has that same count, which stay whole on the slab but are arranged anew, and its energy is taken against the layer alone, as its own search arranged it, which needn't be the lowest way. What is added can squeeze the spectators into the rest of a small cell, which can cost more than on a wide face at this coverage. Only a metal atom that is added, bare or in a complex, may bond to spectators, and not if one of its ligands is their like. Any other bond to one counts as another species, and so as another step. Whether such a layer would form, or last at a process's temperature, isn't tested here.", "the_layer_alone_in_rev-vdW-DF2": {"copies_by_their_bonds": {"H to 3 Rh": 8}}, "known_errors": ["Against 9 binding energies of H, O and small molecules on Ru, Rh and Ir, derived from measurements, the mean absolute error was 0.33 eV (29% of the mean size) in rev-vdW-DF2, 0.49 (43%) in r²SCAN+rVV10, 0.33 (29%) in optB88-vdW and 0.29 (25%) in RPBE. In rev-vdW-DF2, all of them were too strong. RPBE's error is mostly that of NH₃ and two alkanes, which it binds too weakly or not at all. In rev-vdW-DF2, 7 differences between them of over 0.2 eV (0.61 on average) were 25% off, and 100% had the right sign. So rev-vdW-DF2 missed our pass mark (0.2 eV and 25%, with differences under 50% off and 85% right in sign). Trends between faces are barely tested. No measured case had a halogen, a precursor or a large ligand, or was on Mo or a compound.", "That check is of clean faces. Among spectators only two values were checked, water's binding among O on Ru and CO's barrier to burning among O on Rh (with 0.44 of a layer, against the measured 0.5), and the mean absolute error was 0.18 eV (20% of the mean size) in rev-vdW-DF2, 0.33 (37%) in r²SCAN+rVV10, 0.18 (21%) in optB88-vdW and 0.27 (30%) in RPBE. These are too few for a pass.", "A lower arrangement may exist. A fragment that is no step's reactant has seldom had such a start.", "Of 161 random states and tops on covered faces, a search twice as long from another seed found one lower by over 0.1 eV for 29 (18%), by 1.12 eV at most, and only a higher one for 25. It found one for 1 of the 2 that had none.", "In 14 random cases with no spin in the narrower cells, VASP's r²SCAN+rVV10 gave the saddles' heights over their two ends within 0.008 eV of this program's on average (1.0% of their mean size), and 0.04 eV at worst."], "search": "The learned potential PET-MAD relaxed 56 starts, and then 32 changes to the lowest. The starts brought the free molecule down onto the layer or into a hole in it, or took its poses from the clean face, so a lower form may lie behind a barrier. Some were set aside, as it broke up (5 starts). Another learned potential relaxed the lowest again. DFT relaxed 6 of the proposed structures.", "reaction": "H2(g) → H2*", "its_energy_eV": {"covered": {"rev-vdW-DF2": -0.39, "r²SCAN+rVV10": -0.57, "optB88-vdW": -0.31, "RPBE": -0.12, "range": "0.45 eV, 129% of their mean size (0.26 eV without RPBE)", "signs": "agree"}, "clean": {"rev-vdW-DF2": -0.47, "r²SCAN+rVV10": -0.65, "optB88-vdW": -0.39, "RPBE": -0.22}}, "rise_from_the_clean_face_eV": {"rev-vdW-DF2": 0.07, "r²SCAN+rVV10": 0.08, "optB88-vdW": 0.08, "RPBE": 0.1, "range": "0.03 eV, of values near zero (0.01 eV without RPBE)", "signs": "agree"}, "entrance": "PET-MAD pressed the molecule through the layer onto the slab and lifted it off in several ways, and DFT relaxed only the highest point of the lowest one or two, with the height of its centre held and springs that keep its bonds from stretching far, which can raise it. A point whose layer then moved by over 0.8 Å is passed over, so the easiest way in may be lower. It lay 3.3 Å from the slab, and at -0.03 eV against the free molecule in rev-vdW-DF2. So no clear barrier over the gas was seen, but the potential may hide one further in.", "in_rev-vdW-DF2": {"bonded": "H to 1 Rh (×2)", "bonded_on_the_clean_face": "H to 1 Rh (×2)", "bonds_to_the_slab_Å": {"H1–Rh(s)": [1.69], "H2–Rh(s)": [1.69]}, "own_bonds_Å": {"H1–H2": 0.92}, "bader_charge_e": 0.03, "bader_charges_e": {"H1": 0.02, "H2": 0.02}, "work_function_eV": {"the_layer_alone": 5.46, "with_it": 5.26}, "wavenumbers_cm-1": "121 281 354 827 1728 2383", "to_the_nearest_spectators_Å": ["H2–H(l) 2.81", "H1–H(l) 2.85", "H1–H(l) 3.16"], "structure_Å": "H1 0.00 0.00 1.69; H2 0.91 0.13 1.70; Rh(s) 0.47 0.06 0.07; H(l) 3.17 1.63 0.96; H(l) -2.24 1.62 0.96; H(l) 0.45 -3.04 0.95"}, "doubts": ["Some of these results are doubtful; see the notes after them."], "notes_on_the_results": {"doubts": ["On PET-MAD 30 of 40 starts of H2* on the clean face broke up, so it may split as it lands. Its state is only the lowest that stayed whole."]}, "run_times": ["a search for a fragment's layers with the learned potential PET-MAD (88 atoms): 686 s on 16 vCPUs (AMD EPYC).", "anneals by molecular dynamics, and relaxations with a learned potential, and not DFT (72 atoms): 134 s on one shared H100.", "relaxations with a learned potential, and not DFT, 2 runs (72 to 74 atoms): 1 to 2 s each on one shared H100.", "rev-vdW-DF2 relaxation of a slab in our DFT code, 10 runs (72 to 74 atoms): 29 to 140 s each on 16 vCPUs (AMD EPYC, Intel Xeon).", "rev-vdW-DF2 single point on a slab in our DFT code, with a search for lower electronic states, 4 runs (72 to 74 atoms): 29 to 323 s each on 16 vCPUs (AMD EPYC).", "a search for a fragment's poses with the learned potential PET-MAD (66 atoms): 152 s on 16 vCPUs (AMD EPYC).", "a search for a fragment's poses among spectators with the learned potential PET-MAD, 2 runs (74 atoms): 228 to 296 s each on 16 vCPUs (AMD EPYC, Intel Xeon).", "r²SCAN+rVV10 single point on a slab in our DFT code, with a search for lower electronic states, 3 runs (72 to 74 atoms): 132 to 179 s each on 16 vCPUs (AMD EPYC, Intel Xeon).", "optB88-vdW single point on a slab in our DFT code, with a search for lower electronic states, 3 runs (72 to 74 atoms): 46 to 56 s each on 16 vCPUs (AMD EPYC).", "RPBE single point on a slab in our DFT code, with a search for lower electronic states, 3 runs (72 to 74 atoms): 26 to 30 s each on 16 vCPUs (AMD EPYC).", "rev-vdW-DF2 force constants of an adsorbate by finite differences in our DFT code (74 atoms): 173 s on 16 vCPUs (AMD EPYC).", "rev-vdW-DF2 relaxation with a molecule's height held in our DFT code, with the learned potential PET-MAD choosing the steps, 2 runs (74 atoms): 34 to 48 s each on 16 vCPUs (AMD EPYC)."]}